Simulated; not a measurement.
{"formula": "Rb2NaNpS4", "space_group": "P2/m", "property": "electric field gradients and quadrupole couplings", "method": {"name": "r²SCAN+rVV10", "program": "dft", "known_error": "In our tests on 74 crystals, none a known magnet or with a U, 83 quadrupole couplings lay typically 10% from the measured ones, but small ones can be far off, and in four salts with nearly degenerate d orbitals Fe's Mössbauer splittings were mostly 1.6 to 3 times too large."}, "notes": ["The gradients are for atoms at rest. Vzz is the tensor's principal value of largest size. A coupling is the size of eQVzz/h, for the isotope's tabulated quadrupole moment Q (Stone, IAEA, INDC(NDS)-0833, 2021). A site's number counts its element's sites in the structure's order.", "Spin–orbit coupling is left out, which can move the gradients at and beside Np. In our tests it moved some heavy elements' by next to nothing, and Bi's in Bi₂Se₃ by over half.", "The gradients are those of the magnetic state, whose order, uneven filling of the orbitals or slight distortion can give a site a gradient or an asymmetry that the structure's symmetry forbids. Where it makes a site's atoms differ, the largest is given. An NQR line leaves out the hyperfine field of that order, which would split it.", "The remaining notes are on the crystal's structure and ground state.", "A partly filled 5f shell has several states in r²SCAN, and a calculation can end in one that is up to 0.1 eV per atom above the lowest, with another gap and another ranking of the magnetic orders.", "The ground state's moments on neptunium are the spins alone, without the orbital moments that spin–orbit coupling brings. The real moments on neptunium, and their order, may be quite different, or they may vanish.", "r²SCAN puts the filled 5f levels of neptunium too high and the empty ones too low, so the real gap may be much wider than r²SCAN's.", "With spin–orbit coupling a gap in r²SCAN+rVV10 is usually too narrow, so it needn't be nearer the real one than the gap without.", "r²SCAN+rVV10 can choose the wrong magnetic order, or give one to a crystal that really has none."], "values": {"sites": {"Rb1": {"Vzz_1e21_V_per_m2": -5.99, "asymmetry": 0.16, "isotope": "87Rb", "quadrupole_coupling_size_MHz": 19.3, "highest_NQR_line_MHz": 9.71}, "Rb2": {"Vzz_1e21_V_per_m2": -8.22, "asymmetry": 0.29, "isotope": "87Rb", "quadrupole_coupling_size_MHz": 26.5, "highest_NQR_line_MHz": 13.5}, "Na": {"Vzz_1e21_V_per_m2": -0.43, "asymmetry": 0.74, "Vzz_axis": "along a", "isotope": "23Na", "quadrupole_coupling_size_MHz": 1.09, "highest_NQR_line_MHz": 0.594}, "Np": {"Vzz_1e21_V_per_m2": null}, "S1": {"Vzz_1e21_V_per_m2": 2.68, "asymmetry": 0.35, "isotope": "33S", "quadrupole_coupling_size_MHz": 4.5, "highest_NQR_line_MHz": 2.3}, "S2": {"Vzz_1e21_V_per_m2": -2.42, "asymmetry": 0.16, "isotope": "33S", "quadrupole_coupling_size_MHz": 4.06, "highest_NQR_line_MHz": 2.04}}}, "structure": {"cell": {"a": 7.012, "b": 4.122, "c": 7.874, "beta": 107.24}, "sites": [["Rb", "1a", 0, 0, 0], ["Rb", "1e", 0.5, 0.5, 0], ["Na", "1f", 0, 0.5, 0.5], ["Np", "1g", 0.5, 0, 0.5], ["S", "2m", 0.2689, 0, 0.6905], ["S", "2n", 0.2876, 0.5, 0.3078]], "relaxed_in": "r²SCAN+rVV10", "starting_structure": "a calculated one from the Alexandria database"}, "ground_state": {"method": "r²SCAN+rVV10", "program": "dft", "energy_above_hull_meV_per_atom": 62, "magnetic_order": "antiferromagnetic"}, "notes_on_the_results": {"notes": ["In 10²¹ V/m², Vzz comes out as +16.7 (asymmetry 0.33) at Np. That isn't given as a value, since the f shell may be partly filled, and this calculation can't be relied on for which of its orbitals are filled."]}, "run_times": {"this_property": ["r²SCAN+rVV10 single point with electric field gradients (16 atoms, 100 k-points, spin-polarised): 44 s on 16 vCPUs (Intel Xeon)."]}}